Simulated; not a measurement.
{"formula": "Mn2NbSe6", "space_group": "C2/m", "property": "plasma frequency and Fermi velocity", "method": {"name": "r²SCAN+rVV10", "program": "The DFT code and BoltzTraP2 26.3.1", "known_error": "In our tests on 28 metals, its plasma frequencies missed the measured ones by 13% in the median and were mostly too high, most of all in the magnets Fe and FeSn, at 1.7 and 2.6 times the measured."}, "notes": ["BoltzTraP2 interpolated the bands from 2143 irreducible k-points. The sums over the Fermi surface are at 300 K, without spin–orbit coupling. The plasma frequency is Drude's, unscreened. All electrons are taken to have one mean free path λ, which isn't calculated. Correlations that make electrons heavier are left out.", "These are the figures of the magnetic order that is given, and can change much with that order.", "The remaining notes are on the crystal's structure and ground state.", "Without a U, r²SCAN+rVV10 can turn an insulating sulfide or selenide with moments into a metal, as r²SCAN did GaV₄S₈ in our tests, though most such metals had no gap in HSE06 either.", "r²SCAN+rVV10 can give a metal moments that are too large, or that the real one lacks, and can choose the wrong order."], "values": {"plasma_frequency_eV": 1.85, "rms_fermi_velocity_1e5_m_per_s": 2.94, "resistivity_times_mean_free_path_1e-16_ohm_m2": 48.0, "lowest_plasma_frequency_eV": 1.04, "highest_plasma_frequency_eV": 2.76, "resistivity_times_mean_free_path_along_best_axis_1e-16_ohm_m2": 24.9, "resistivity_times_mean_free_path_along_worst_axis_1e-16_ohm_m2": 108, "spin_polarisation_of_current_percent": 37}, "structure": {"cell": {"a": 13.425, "b": 3.561, "c": 8.561, "beta": 106.36}, "sites": [["Mn", "4i", 0.3322, 0, 0.6672], ["Nb", "2a", 0, 0, 0], ["Se", "4i", 0.1448, 0, 0.5235], ["Se", "4i", 0.1967, 0, 0.1415], ["Se", "4i", 0.4735, 0, 0.2061]], "relaxed_in": "r²SCAN+rVV10", "starting_structure": "a calculated one from the Alexandria database"}, "ground_state": {"method": "r²SCAN+rVV10", "program": "dft", "energy_above_hull_meV_per_atom": 43, "magnetic_order": "ferromagnetic"}, "notes_on_the_results": {"notes": ["The plasma frequency is 2.76 eV along b, 1.25 at 13° from the normal to the ab plane and 1.04 at 13° from a, with a root mean square of 1.85.", "The resistivity times λ is 24.9 × 10⁻¹⁶ Ω m² along b, 75.7 at 23° from the normal to the ab plane and 108 at 4° from [10−1], with a harmonic mean of 48.0.", "The mean plasma frequency is 1.53 eV for the majority spin and 1.03 eV for the minority spin, which add in squares. In these sums the two spins have 0.28 and 0.05 states per eV and atom, with root-mean-square velocities of 2.62 and 4.42 × 10⁵ m/s. With one relaxation time, the current's spin polarisation is 37%, in favour of the majority spin."]}, "run_times": {"this_property": ["r²SCAN+rVV10 single point with band energies, 11 runs (9 atoms, 640 k-points, spin-polarised): from 39 s (bands at 138 k-points) to 69 s (bands at 536 k-points) on 16 vCPUs (AMD EPYC), summing to 9.3 min.", "BoltzTraP2, band interpolation and Boltzmann transport, 4 runs (9 atoms): from 3 s (11 bands, 138 irreducible k-points) to 35 s (12 bands, 2,143 irreducible k-points) on 4 vCPUs (AMD EPYC), summing to 46 s.", "Together these used 2.5 vCPU-hours."]}}